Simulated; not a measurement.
{"formula": "K4La3NpSe8", "space_group": "R-3m", "property": "phonon spectrum", "method": {"name": "harmonic phonons by finite displacements in r²SCAN+rVV10", "program": "The DFT code for the forces and phonopy 4.13 for the interpolation, with our own scripts for the force constants and sums", "known_error": "In our tests of r²SCAN on magnetic insulators, mostly with a U, the highest optical frequency at Γ, without any longitudinal shift, was typically 1% from the measured one and at worst 35% (17 crystals), and the entropy, which lacks the spins' part, up to 22% too low (4)."}, "notes": ["The force constants are from frozen waves at 4 distinct wavevectors, on a superlattice that is at least 17 Å across.", "The LO–TO splitting is from Born charges and ε∞ found by perturbation theory with PBEsol+U, on the crystal as relaxed in PBEsol+U, with a U of 4 eV on Np, so the longitudinal modes and the highest frequency are less sure than the rest.", "The optical frequencies at Γ are without the shift of the longitudinal modes.", "The sums over the modes are given whether or not the crystal survives to each temperature, and leave out anharmonicity, thermal expansion and the spins' part.", "An instability between the calculated wavevectors could be missed, as could a weak one to a uniform strain.", "The Debye temperature is that of a Debye spectrum with the same mean frequency, and can lie far from the usual one, which rests on the sound waves.", "The dispersion's lines are in the reciprocal axes of the conventional cell, and run from Γ up to the wave that doubles the primitive cell. A point with * is interpolated, which is least sure for the lowest branches, and can make a real mode imaginary. At ζ = 0 the longitudinal modes have their shift for that direction.", "Wavevectors q are in the reciprocal axes of the conventional cell.", "The vibrations are calculated without spin–orbit coupling, which can shift them with such heavy atoms.", "We haven't tested the vibrations of any compound of Np, Pu, Am or Cm against measurement.", "The remaining notes are on the crystal's structure and ground state.", "A partly filled 5f shell has several states in r²SCAN, and a calculation can end in one that is up to 0.1 eV per atom above the lowest, with another gap and another ranking of the magnetic orders.", "The ground state's moments on neptunium are the spins alone, without the orbital moments that spin–orbit coupling brings. The real moments on neptunium, and their order, may be quite different, or they may vanish.", "r²SCAN puts the filled 5f levels of neptunium too high and the empty ones too low, so the real gap may be much wider than r²SCAN's.", "With spin–orbit coupling a gap in r²SCAN+rVV10 is usually too narrow, so it needn't be nearer the real one than the gap without.", "r²SCAN+rVV10 can choose the wrong magnetic order, or give one to a crystal that really has none."], "caution": "The crystal's structure or ground state is in some doubt; see the notes after the results.", "values": {"has_imaginary_modes": false, "highest_frequency_cm-1": 198, "optical_frequencies_at_gamma_cm-1": [54, 58, 58, 63, 63, 65, 88, 88, 94, 97, 97, 101, 102, 102, 115, 118, 118, 120, 120, 120, 122, 122, 123, 123, 123, 123, 124, 135, 135, 137, 137, 141, 141, 143, 146, 148, 148, 149, 154, 157, 157, 164, 164, 168, 176], "highest_longitudinal_frequency_at_gamma_cm-1": 198, "frequencies_at_zone_boundary_cm-1": {"q = (0, 0, 3/2)": [35, 35, 52, 65, 68, 68, 70, 71, 71, 85, 85, 92, 92, 93, 102, 102, 106, 115, 115, 116, 117, 117, 118, 122, 125, 125, 128, 128, 129, 129, 129, 132, 133, 133, 133, 137, 137, 138, 138, 140, 157, 160, 160, 163, 163, 169, 186, 191], "q = (0, 1/2, 1)": [38, 40, 43, 47, 60, 64, 66, 74, 79, 82, 85, 92, 95, 101, 104, 109, 113, 115, 117, 119, 120, 121, 122, 122, 123, 125, 126, 131, 133, 134, 135, 136, 136, 137, 139, 139, 143, 146, 148, 149, 149, 152, 156, 160, 161, 170, 170, 178], "q = (1/2, 0, 1/2)": [46, 49, 52, 56, 60, 62, 69, 82, 86, 87, 88, 89, 91, 93, 104, 107, 107, 107, 110, 112, 116, 117, 117, 117, 118, 127, 128, 129, 132, 132, 135, 136, 136, 138, 141, 143, 143, 145, 147, 148, 149, 151, 155, 157, 161, 166, 187, 197]}, "dispersion_cm-1": {"(ζ, 0, 0)": {"ζ = 0": [0, 0, 0, 54, 58, 58, 63, 63, 65, 88, 89, 94, 97, 98, 101, 102, 102, 115, 118, 118, 120, 120, 120, 122, 122, 123, 123, 123, 124, 129, 135, 137, 137, 141, 141, 143, 146, 148, 148, 149, 154, 157, 157, 163, 164, 168, 176, 198], "ζ = 3/4*": [37, 40, 51, 57, 61, 64, 64, 71, 75, 86, 92, 92, 93, 96, 98, 102, 102, 116, 116, 118, 119, 119, 123, 124, 125, 126, 128, 129, 129, 131, 132, 133, 133, 134, 136, 137, 139, 143, 145, 146, 150, 154, 156, 162, 165, 174, 179, 189], "ζ = 3/2": [38, 40, 43, 47, 60, 64, 66, 74, 79, 82, 85, 92, 95, 101, 104, 109, 113, 115, 117, 119, 120, 121, 122, 122, 123, 125, 126, 131, 133, 134, 135, 136, 136, 137, 139, 139, 143, 146, 148, 149, 149, 152, 156, 160, 161, 170, 170, 178]}, "(ζ, ζ, 0)": {"ζ = 0": [0, 0, 0, 54, 58, 58, 63, 63, 65, 88, 89, 94, 97, 98, 101, 102, 102, 115, 118, 118, 120, 120, 120, 122, 122, 123, 123, 123, 124, 129, 135, 137, 137, 141, 141, 143, 146, 148, 148, 149, 154, 157, 157, 163, 164, 168, 176, 198], "ζ = 1/3*": [44, 48, 49, 58, 58, 63, 68, 75, 76, 83, 91, 92, 95, 97, 99, 105, 110, 112, 112, 118, 120, 121, 122, 122, 123, 126, 127, 128, 129, 132, 133, 136, 138, 139, 140, 140, 146, 147, 148, 149, 150, 152, 154, 155, 156, 176, 176, 186], "ζ = 1/2": [38, 40, 43, 47, 60, 64, 66, 74, 79, 82, 85, 92, 95, 101, 104, 109, 113, 115, 117, 119, 120, 121, 122, 122, 123, 125, 126, 131, 133, 134, 135, 136, 136, 137, 139, 139, 143, 146, 148, 149, 149, 152, 156, 160, 161, 170, 170, 178]}, "(0, 0, ζ)": {"ζ = 0": [0, 0, 0, 54, 58, 58, 63, 63, 65, 88, 88, 94, 97, 97, 101, 102, 102, 115, 118, 118, 120, 120, 120, 122, 122, 123, 123, 123, 123, 124, 135, 135, 137, 138, 141, 141, 143, 148, 148, 149, 154, 157, 157, 163, 164, 164, 175, 195], "ζ = 3/4*": [24, 24, 35, 59, 64, 64, 66, 66, 67, 88, 88, 94, 94, 97, 98, 98, 98, 117, 117, 118, 120, 120, 122, 123, 123, 124, 125, 125, 127, 127, 132, 134, 134, 135, 136, 138, 138, 142, 143, 143, 155, 159, 159, 164, 164, 171, 178, 193], "ζ = 3/2": [35, 35, 52, 65, 68, 68, 70, 71, 71, 85, 85, 92, 92, 93, 102, 102, 106, 115, 115, 116, 117, 117, 118, 122, 125, 125, 128, 128, 129, 129, 129, 132, 133, 133, 133, 137, 137, 138, 138, 140, 157, 160, 160, 163, 163, 169, 186, 191]}}, "density_of_states": {"bin_width_cm-1": 10, "percent_of_modes": [0, 0, 1, 2, 3, 4, 6, 2, 4, 8, 5, 10, 14, 14, 11, 6, 3, 3, 2, 1]}, "mean_frequency_cm-1": 117, "mean_frequency_by_element_cm-1": {"K": 119, "La": 110, "Np": 82, "Se": 122}, "debye_temperature_of_the_mean_frequency_K": 224, "widest_gap_cm-1": 0, "zero_point_energy_meV_per_atom": 21.7, "vibrational_free_energy_meV_per_atom": {"50 K": 21, "100 K": 15, "200 K": -11, "298 K": -48, "600 K": -207, "1000 K": -478}, "vibrational_entropy_J_per_K_mol_atoms": {"50 K": 5.7, "100 K": 16.6, "200 K": 31.7, "298 K": 41.2, "600 K": 58.4, "1000 K": 71.1}, "isochoric_heat_capacity_J_per_K_mol_atoms": {"50 K": 11.0, "100 K": 19.6, "200 K": 23.4, "298 K": 24.2, "600 K": 24.8, "1000 K": 24.9}, "isochoric_specific_heat_at_298_K_J_per_g_K": 0.269, "mean_on_site_force_constant_N_per_m": {"K": 34, "La": 116, "Np": 115, "Se": 75}, "rms_displacement_along_one_axis_at_298_K_Å": {"K": 0.131, "La": 0.096, "Np": 0.095, "Se": 0.103}, "rms_displacement_along_one_axis_at_0_K_Å": {"K": 0.062, "La": 0.037, "Np": 0.033, "Se": 0.045}, "rms_displacement_by_axis_at_298_K_Å": {"K": {"c": 0.12, "perpendicular to c": 0.136}, "La": {"c": 0.109, "perpendicular to c": 0.088}, "Np": {"c": 0.105, "perpendicular to c": 0.089}, "Se": {"c": 0.106, "perpendicular to c": 0.101}}}, "structure": {"cell": {"a": 8.78, "c": 22.6}, "sites": [["K", "3a", 0, 0, 0], ["K", "9e", 0.5, 0, 0], ["La", "9d", 0.5, 0, 0.5], ["Np", "3b", 0, 0, 0.5], ["Se", "6c", 0, 0, 0.239], ["Se", "18h", 0.1643, 0.8357, 0.5714]], "relaxed_in": "r²SCAN+rVV10", "starting_structure": "a calculated one from the Alexandria database"}, "ground_state": {"method": "r²SCAN+rVV10", "program": "dft", "energy_above_hull_meV_per_atom": 1, "magnetic_order": "ferromagnetic", "kind_of_order_is_decided_in_this_method": false}, "notes_on_the_results": {"notes": ["The zone's boundary is listed only where a wave doubles the cell. The softest mode there has 40% of its kinetic energy on Se, 34% on La and 25% on Np, and moves the atoms mostly perpendicular to c. Np moves furthest.", "The spectrum has no gap wider than 6 cm⁻¹.", "The forces are those of its calculated ferromagnetic order at 0 K.", "The remaining notes are on the crystal's structure and ground state.", "The magnetic order is undecided, since the lowest states are too close to rank with confidence. The spins lie 8.8 Å or more apart and hardly couple, so they would be paramagnetic at all but the lowest temperatures.", "The gap depends on the order: in r²SCAN+rVV10 and on the same k-points, another state, with opposed spins and no net moment, has a gap that is 0.11 eV wider."]}, "run_times": {"this_property": ["r²SCAN+rVV10 single point, 55 runs (spin-polarised): from 64 s (16 atoms, 4×4×4 k-mesh) to 23 min (32 atoms, 32 k-points) on 16 vCPUs, summing to 7.9 h.", "PBEsol+U single point, 5 runs (16 atoms, spin-polarised): from 9 s (16 k-points, light settings) to 37 s (25 k-points) on 4 vCPUs (AMD EPYC), summing to 1.7 min.", "PBEsol+U search for the lowest filling of the orbitals, 2 runs (16 atoms, 9 k-points, spin-polarised, light settings): 9 to 13 s each on 4 vCPUs (AMD EPYC).", "PBEsol+U relaxation (16 atoms, 25 k-points, spin-polarised, 5 steps): 62 s on 4 vCPUs (AMD EPYC).", "PBEsol+U single point with band energies (16 atoms, 108 k-points, bands at 35 k-points, spin-polarised): 18 s on 16 vCPUs (AMD EPYC).", "PBEsol+U single point with band energies (16 atoms, 108 k-points, bands at 3 k-points, spin-polarised): 49 s on 4 vCPUs (AMD EPYC).", "PBEsol+U DFPT permittivity and Born charges with their ground state (16 atoms, 3×3×3 k-mesh, 6×6×6 k-mesh for the field's response in a reduced basis, spin-polarised): 2.8 min on 32 vCPUs (AMD EPYC).", "phonopy, phonon spectrum and thermal properties from given force constants (16 atoms): 4 s on 4 vCPUs (AMD EPYC).", "phonopy, phonon density of states from given force constants (16 atoms): 3 s on 4 vCPUs (AMD EPYC).", "phonopy, phonon dispersion from given force constants (16 atoms): 2 s on 4 vCPUs (AMD EPYC).", "Together these used 128 vCPU-hours."]}}